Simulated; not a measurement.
{"step": "MoCl5* → MoCl4* + Cl*", "covered_by": "Cl*, 8 in the cell, or 7.2 a nm²", "face": "Mo(321)", "about": "Part of a network of reactions for the thermal atomic layer deposition of Mo on itself. The slab was cut from the crystal at rev-vdW-DF2's lattice (a = 3.149 Å), and is 8.2 Å thick, with its lowest 45% of atoms held. It has narrow (110) terraces, between close-packed steps. In rev-vdW-DF2's tests of this slab with Cl, CO and an adatom, a finer k-mesh than the energies' moved an energy of adsorption by up to 0.02 eV (0.9%), a wider cell (where the site was the same) by 0.010 eV (0.5%), and more held layers by 0.007 eV (0.4%), where the percentages are of those energies' mean size.", "method": "Plane-wave PAW DFT in our DFT code. rev-vdW-DF2 made the structures and vibrations, from starts that learned potentials proposed, and r²SCAN+rVV10, optB88-vdW and RPBE are single points on those structures. optB88-vdW is close kin to rev-vdW-DF2, so their agreement shows little. RPBE has no dispersion, so it binds large fragments too weakly, to the slab and to each other. A star marks what is adsorbed. Energies are electronic, with no zero-point energy unless they say so. PET-MAD ran with D3 dispersion. The slab is Mo66, with its lowest 30 atoms held, in a cell of 1.11 nm² by 25 Å, with a dipole correction. Its k-mesh is 2×2 shifted for structures and 3×3 for energies, which are extrapolated from a Gaussian smearing of 0.2 eV. Each energy had a search for lower electronic states. rev-vdW-DF2's also tested for a magnet, and the other methods have spin only where it found one. In a bond or a structure the slab's atoms are marked (s) and the layer's (l), and z is from the slab's highest atom under the layer alone. Atoms count as bonded within 1.22 times the sum of their covalent radii plus 0.1 Å, and hollows of different stacking aren't told apart. Wavenumbers are with the slab held still, so by the reduced mass the stretch of a bond to one of its atoms is too low, by up to about half where that atom is much the lighter. The layer is held still too, so the stretch of a heavy atom's bond to one of its light atoms can be several times too low. The layer's copies are spectators, and whatever the equation names is added to them. Every structure has that same count, which stay whole on the slab but are arranged anew, and its energy is taken against the layer alone, as its own search arranged it, which needn't be the lowest way. What is added can squeeze the spectators into the rest of a small cell, which can cost more than on a wide face at this coverage. Only a metal atom that is added, bare or in a complex, may bond to spectators, and not if one of its ligands is their like. Any other bond to one counts as another species, and so as another step. Whether such a layer would form, or last at a process's temperature, isn't tested here. Each reactant and product is at its lowest found, in a cell of its own with the whole layer. But MoCl5* was sought by landing the free molecule, so a lower form may lie behind a barrier. A path may pass through such a form, and the values still count from the given one.", "the_layer_alone_in_rev-vdW-DF2": {"copies_by_their_bonds": {"Cl to 2 Mo": 5, "Cl to 3 Mo": 3}}, "search": "The learned potential PET-MAD began 18 scans and 40 guesses with the bonds half made, tried tops in 64 further arrangements of the spectators, and refined the lowest. A further search put DFT's top on the clean face among the spectators. DFT tried only the lowest few paths, and a lower one may exist. Moves between sites, of the spectators too, are taken to be faster than the step.", "known_errors": ["Against 15 barriers of small molecules on Ru, Rh, Ir and NiAl, derived from measurements (three are those of functionals that match molecular beams, one of them RPBE), the mean absolute error was 0.41 eV (46% of the mean size) in rev-vdW-DF2, 0.50 (55%) in r²SCAN+rVV10, 0.35 (39%) in optB88-vdW and 0.16 (18%) in RPBE. On average rev-vdW-DF2 put the 7 from the gas 0.56 eV (77%) too low, the 5 splittings on the surface 0.29 eV (31%) too low and the 3 recombinations 0.28 eV (22%) too high. In rev-vdW-DF2, 29 differences between them of over 0.2 eV (0.87 on average) were 58% off, and 86% had the right sign. So rev-vdW-DF2 missed our pass mark (0.2 eV and 25%, with differences under 50% off and 85% right in sign). RPBE met it. Trends between faces are barely tested. No measured case had a halogen, a precursor or a large ligand, or was on Mo or a silicide.", "In all 26 whole reactions that were checked against tabulated enthalpies (of metal halides, carbonyls and RuO₄), all four methods put the way from the gaseous precursor to the film too far uphill, by a mean 1.6 to 1.9 eV a molecule (47% to 57% of the mean size). Their spread doesn't show this error, and how it's shared among the steps is unknown.", "That check is of clean faces. Among spectators only two values were checked, water's binding among O on Ru and CO's barrier to burning among O on Rh (with 0.44 of a layer, against the measured 0.5), and the mean absolute error was 0.18 eV (20% of the mean size) in rev-vdW-DF2, 0.33 (37%) in r²SCAN+rVV10, 0.18 (21%) in optB88-vdW and 0.27 (30%) in RPBE. These are too few for a pass.", "A lower arrangement may exist. A fragment that is no step's reactant has seldom had such a start.", "Of 161 random states and tops on covered faces, a search twice as long from another seed found one lower by over 0.1 eV for 29 (18%), by 1.12 eV at most, and only a higher one for 25. It found one for 1 of the 2 that had none.", "In 14 random cases with no spin in the narrower cells, VASP's r²SCAN+rVV10 gave the saddles' heights over their two ends within 0.008 eV of this program's on average (1.0% of their mean size), and 0.04 eV at worst."], "outcome": "In DFT a rough band between a minimum of the reactants and one of the products showed no saddle above both, so the top is the highest minimum on it.", "top_above_the_reactants_eV": {"covered": {"r²SCAN+rVV10": 0.21, "optB88-vdW": 0.32, "RPBE": 0.38}, "clean": {"rev-vdW-DF2": 0.0, "r²SCAN+rVV10": -0.01, "optB88-vdW": 0.0, "RPBE": 0.0}}, "top_above_the_free_molecule_eV": {"covered": {"rev-vdW-DF2": -2.67, "r²SCAN+rVV10": -3.01, "optB88-vdW": -2.25, "RPBE": 0.92, "range": "3.93 eV, 178% of their mean size (0.76 eV without RPBE)", "signs": "differ, but only by RPBE's"}, "clean": {"rev-vdW-DF2": -7.03, "r²SCAN+rVV10": -7.65, "optB88-vdW": -6.9, "RPBE": -4.84}}, "top_above_the_products_eV": {"covered": {"r²SCAN+rVV10": 2.33, "RPBE": 1.96}, "clean": {"rev-vdW-DF2": 1.16, "r²SCAN+rVV10": 1.25, "optB88-vdW": 1.25, "RPBE": 1.29}}, "reaction_energy_eV": {"covered": {"rev-vdW-DF2": -1.85, "r²SCAN+rVV10": -2.11, "optB88-vdW": -1.79, "RPBE": -1.58, "range": "0.53 eV, 29% of their mean size (0.32 eV without RPBE)", "signs": "agree"}, "clean": {"rev-vdW-DF2": -1.16, "r²SCAN+rVV10": -1.27, "optB88-vdW": -1.25, "RPBE": -1.3}}, "rise_of_the_top_from_the_clean_face_eV": {"rev-vdW-DF2": 4.35, "r²SCAN+rVV10": 4.64, "optB88-vdW": 4.65, "RPBE": 5.76, "range": "1.41 eV, 29% of their mean size (0.30 eV without RPBE)", "signs": "agree"}, "rates": {"about": "By transition-state theory, at kT/h over the highest in free energy of the top and the two sides, with no tunnelling, diffusion or count of equivalent paths. Where two fragments meet, a constant is per site, and is to be multiplied by both coverages. The adsorbate's atoms vibrate harmonically on a rigid slab, with imaginary modes and those under 50 cm⁻¹ raised to that, which understates the entropy of what is loosely bound. They leave out the layer's own vibrations and the entropy of its arrangements.", "°C": [200, 300, 400], "forward": {"rev-vdW-DF2_zero_point_change_to_the_top_eV": 0.01, "rev-vdW-DF2_prefactor_over_the_top_at_300_°C_per_s": "7.4e+12", "log10_rate_constant_per_s": {"rev-vdW-DF2": [9.9, 10.5, 10.9], "r²SCAN+rVV10": [10.4, 10.9, 11.3], "optB88-vdW": [9.2, 9.9, 10.4], "RPBE": [8.6, 9.4, 10.0], "range": [1.8, 1.5, 1.3], "range_without_RPBE": [1.2, 1.0, 0.9]}}, "backward": {"rev-vdW-DF2_zero_point_change_to_the_top_eV": 0.03, "rev-vdW-DF2_prefactor_over_the_top_at_300_°C_per_s": "2.0e+12", "log10_rate_constant_per_s": {"rev-vdW-DF2": [-10.6, -6.6, -3.7], "r²SCAN+rVV10": [-12.9, -8.4, -5.3], "optB88-vdW": [-10.6, -6.6, -3.7], "RPBE": [-9.0, -5.3, -2.6], "range": [3.9, 3.1, 2.7], "range_without_RPBE": [2.3, 1.8, 1.6]}}, "from_the_gas": {"about": "Of an ideal gas that is trapped at every collision, and then either leaves or takes this step, on 15 sites a nm². It assumes a free way to where the path begins, which may be a ready hole in the layer, so the real chance may be orders of magnitude lower.", "collisions_per_site_and_s_at_10_Pa": [4900.0, 4400.0, 4100.0], "log10_chance_per_collision_if_the_way_in_is_free": {"rev-vdW-DF2": [0.0, 0.0, 0.0], "r²SCAN+rVV10": [0.0, 0.0, 0.0], "optB88-vdW": [0.0, 0.0, 0.0], "RPBE": [-17.9, -15.8, -14.4], "range": [17.9, 15.8, 14.4], "range_without_RPBE": [0.0, 0.0, 0.0]}}}, "in_rev-vdW-DF2": {"apart": {"MoCl5*": "Mo to 5 Mo; Cl to 3 Mo (×2); Cl to 2 Mo; Cl to 1 Mo", "MoCl4*": "Mo to 6 Mo; Cl to 3 Mo (×2); Cl to 1 Mo; Cl to 2 Mo", "Cl*": "Cl to 2 Mo"}, "along_the_path": {"before": {"eV_against_the_top_on_the_structures_mesh": 0.0, "parting_Mo1–Cl2_Å": 2.58, "bonded": "Mo to 5 Mo; Cl to 2 Mo (×3); Cl to 3 Mo"}, "top": {"eV_against_the_top_on_the_structures_mesh": 0.0, "parting_Mo1–Cl2_Å": 2.58, "bonded": "Mo to 5 Mo; Cl to 2 Mo (×3); Cl to 3 Mo"}, "after": {"eV_against_the_top_on_the_structures_mesh": -0.2, "parting_Mo1–Cl2_Å": 3.38, "bonded": "Mo to 5 Mo; Cl to 3 Mo (×2); Cl to 2 Mo (×2)"}}, "at_the_top": {"bonds_to_the_slab_Å": {"Mo1–Mo(s)": [2.62, 2.75, 3.1, 3.2, 3.42], "Cl2–Mo(s)": [2.54, 2.73], "Cl3–Mo(s)": [2.5, 2.52], "Cl4–Mo(s)": [2.47, 2.5], "Cl5–Mo(s)": [2.49, 2.54, 2.73]}, "own_bonds_Å": {"Mo1–Cl2": 2.58, "Mo1–Cl3": 2.37, "Mo1–Cl4": 2.52, "Mo1–Cl5": 2.34, "Mo1–Cl6": 2.45}, "bader_charge_e": -1.54, "bader_charges_e": {"Mo1": 1.01, "Cl2": -0.53, "Cl3": -0.49, "Cl4": -0.51, "Cl5": -0.51, "Cl6": -0.52}, "work_function_eV": {"the_layer_alone": 5.08, "with_it": 5.45}, "wavenumbers_cm-1": "76 100 114 127 137 146 152 191 196 210 234 248 257 262 274 286 354 390", "to_the_nearest_spectators_Å": ["Cl3–Cl(l) 2.79", "Cl5–Cl(l) 2.96", "Cl2–Cl(l) 3.04"], "structure_Å": "Mo1 0.00 0.00 1.06; Cl2 0.21 2.52 1.55; Cl3 -2.18 -0.38 1.91; Cl4 0.13 -2.42 1.76; Cl5 2.34 0.03 1.19; Cl6 0.39 0.13 3.48; Mo(s) -1.64 0.40 -1.66; Mo(s) 0.35 -1.41 -1.67; Mo(s) 1.36 0.99 -0.95; Mo(s) -0.65 2.78 -0.82; Mo(s) -1.62 -1.97 0.04; Mo(s) 2.24 3.37 -0.08; Mo(s) -3.73 -0.32 -0.05; Mo(s) 0.32 -4.04 -0.09; Mo(s) 3.35 -0.81 -0.93; Mo(s) 4.24 1.57 -0.02; Cl(l) -4.89 0.30 1.99; Cl(l) 3.33 -2.71 0.63; Cl(l) -2.67 2.80 0.63"}}, "notes": ["On the clean face, the saddle's mode hardly changes the reacting Mo–Cl distance, so it's mainly another motion, such as a turn, a slide or an approach to the slab.", "In RPBE the reactant lies above the free molecule at this structure, so barriers and rates from that state mean little there."], "doubts": ["The barrier to getting through the layer from the gas has no estimate here, and may be what limits this step.", "Some of these results are doubtful; see the notes after them."], "notes_on_the_results": {"doubts": ["In rev-vdW-DF2 2 of 6 starts of MoCl5* on the clean face didn't stay as they were. The lowest of those became MoCl* + 4 Cl*, 2.03 eV below the given state, which may be short-lived.", "On PET-MAD 99 of 112 starts of MoCl5* on the clean face broke up, so it may split as it lands. Its state is only the lowest that stayed whole.", "In rev-vdW-DF2 2 of 6 starts of MoCl4* didn't stay as they were. The lowest of those became MoCl3* + Cl*, 0.35 eV below the given state, which may be short-lived.", "On PET-MAD 10 of 56 starts of MoCl4* broke up, so it may split where it reaches the slab, as most of those starts put it in a ready hole in the layer. Its state is only the lowest that stayed whole.", "In rev-vdW-DF2 1 of 5 starts of MoCl4* on the clean face didn't stay as they were. The lowest of those became MoCl2* + 2 Cl*, 1.58 eV below the given state, which may be short-lived.", "On PET-MAD 82 of 112 starts of MoCl4* on the clean face broke up, so it may split as it lands. Its state is only the lowest that stayed whole.", "Another path has a saddle in rev-vdW-DF2, at +0.38 eV from this top."]}, "run_times": ["a search for a fragment's layers with the learned potential PET-MAD (84 atoms): 1,745 s on 16 vCPUs (AMD EPYC).", "anneals by molecular dynamics, and relaxations with a learned potential, and not DFT (74 atoms): 164 s on one shared H100.", "relaxations with a learned potential, and not DFT (74 atoms): 1 s on one shared H100.", "rev-vdW-DF2 relaxation of a slab in our DFT code, 5 runs (74 atoms): 88 to 108 s each on 16 vCPUs (AMD EPYC, Intel Xeon).", "rev-vdW-DF2 single point on a slab in our DFT code, with a search for lower electronic states, 3 runs (74 to 80 atoms): 23 to 726 s each on 16 vCPUs (AMD EPYC, Intel Xeon).", "a search for a fragment's poses with the learned potential PET-MAD (72 atoms): 1,555 s on 16 vCPUs (AMD EPYC).", "a search for a step's saddles with the learned potential PET-MAD, 3 runs (72 to 80 atoms): 366 to 820 s each on 16 vCPUs (AMD EPYC, Intel Xeon).", "a search for a fragment's poses among spectators with the learned potential PET-MAD (80 atoms): 762 s on 16 vCPUs (Intel Xeon).", "rev-vdW-DF2 search for a saddle and its ends in our DFT code, with the learned potential PET-MAD choosing the steps (80 atoms): 2,347 s on 16 vCPUs (Intel Xeon).", "r²SCAN+rVV10 single point on a slab in our DFT code, with a search for lower electronic states, 2 runs (74 to 80 atoms): 168 to 201 s each on 16 vCPUs (AMD EPYC).", "optB88-vdW single point on a slab in our DFT code, with a search for lower electronic states, 2 runs (74 to 80 atoms): 65 to 78 s each on 16 vCPUs (AMD EPYC).", "RPBE single point on a slab in our DFT code, with a search for lower electronic states, 2 runs (74 to 80 atoms): 52 to 65 s each on 16 vCPUs (AMD EPYC).", "rev-vdW-DF2 force constants of an adsorbate by finite differences in our DFT code (80 atoms): 510 s on 16 vCPUs (AMD EPYC)."]}